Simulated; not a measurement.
{"formula": "HfGeSe3", "space_group": "Pnma", "property": "refractive index and optical absorption", "method": {"name": "r²SCAN+rVV10 by independent particles, moved to HSE06's gap, without excitons, local fields, phonons or spin–orbit coupling", "program": "dft", "known_error": "In our tests on 54 crystals with direct gaps over 1.2 eV, it missed the refractive index measured below the gap by 3% on average, while Abbe numbers were about a quarter too high, and absorption near the edge was often only half the measured."}, "notes": ["Local fields would lower the index and the absorption most for light polarised perpendicular to its chains.", "The onsets share the error of HSE06's gap. In our tests on 150 semiconductors to which it gave 1 to 4 eV, HSE06 missed the measured gap by 0.3 eV on average, and was up to about 1 eV too narrow in ionic ones.", "Coordinates of k are in the reciprocal axes of the conventional cell."], "caution": "Some of these results are doubtful; see the notes after them.", "structure": {"cell": {"a": 9.714, "b": 3.744, "c": 14.292}, "sites": [["Hf", "4c", 0.1556, 0.25, 0.0486], ["Ge", "4c", 0.0695, 0.25, 0.6546], ["Se", "4c", 0.0158, 0.25, 0.8875], ["Se", "4c", 0.1714, 0.25, 0.4872], ["Se", "4c", 0.2746, 0.25, 0.2151]], "relaxed_in": "r²SCAN+rVV10", "starting_structure": "a calculated one from the Alexandria database"}, "values": {"refractive_index_at_long_wavelengths": 3.0, "electronic_permittivity": 8.98, "refractive_index_at_589_nm": 3.74, "refractive_index_at_589_nm_by_polarisation": {"along a": 3.38, "along b": 4.5, "along c": 3.21}, "birefringence_at_long_wavelengths": 0.272, "birefringence_at_589_nm": 1.295, "abbe_number": null, "onset_of_direct_absorption_at_1_per_μm_eV": 1.45, "onset_above_band_gap_eV": 0.14, "onset_of_direct_absorption_at_10_per_μm_eV": 2.17, "direct_absorption_at_589_nm_per_μm": 2.5, "efficiency_of_an_ideal_solar_cell_0.5_μm_thick_by_direct_absorption_percent": 24.2}, "ground_state": {"method": "r²SCAN+rVV10", "program": "dft", "energy_above_hull_meV_per_atom": 14, "magnetic_order": "none"}, "notes_on_the_results": {"notes": ["Every transition is moved up by 0.34 eV, which makes the least direct gap 1.32 eV, as in HSE06. That is also its band gap, to within 0.02 eV.", "The transition across r²SCAN+rVV10's least direct gap, at a point near k = (0.19, 0, 0), is forbidden or nearly so: its Kane energy 2|p|²/m is under 0.01 eV. The first transition at that point whose mean Kane energy is 1 eV or more lies 0.82 eV higher.", "Some polarisation reaches 1 per μm at 1.40 eV, and at 2.09 eV all of them do, a spread of 0.69 eV. By axis, it is first reached at 1.40 eV along a, 2.09 eV along b and 1.80 eV along c. In between, the strongest absorption falls back to 0.96 per μm, at 1.67 eV.", "Up to 8 eV, the mean ε₂, smoothed by 0.1 eV, has peaks of 11 at 3.1 eV and 12 at 5.5 eV.", "Light of 589 nm lies above the direct gap, so the index there is the real part of a complex one, which we haven't tested and which can change fast with the wavelength. The mean index rises by 0.1601 from 656 to 486 nm, for an Abbe number of 17.3, which doesn't count, since the crystal absorbs at or near those wavelengths.", "Sunlight (AM1.5G) offers 35.7 mA/cm² above the band gap of 1.31 eV, of which a film 500 nm thick on a mirror, with no reflection at its front, absorbs 26.2. With only the radiative loss of a perfect absorber with that gap, a film's efficiency would be 24.2%.", "The remaining notes are on the crystal's structure and ground state.", "At its size, the gap in r²SCAN+rVV10 is typically 20 to 40% too narrow, by our tests, and can be under half the real one."]}, "run_times": {"this_property": ["HSE06 single point with band energies (20 atoms, 32 k-points, bands at 4 k-points): 40 s on 32 vCPUs (AMD EPYC).", "r²SCAN+rVV10 single point with independent-particle optics (20 atoms, 60 k-points, 30-point k-mesh for the optics, 290 bands, k·p interpolation between the k-points): 60 s on 16 vCPUs (AMD EPYC).", "r²SCAN+rVV10 single point with independent-particle optics (20 atoms, 60 k-points, 1 k-point for the optics, 51 empty bands): 31 s on 16 vCPUs (AMD EPYC).", "Together these used 46 vCPU-minutes."]}}